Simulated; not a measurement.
{"formula": "Zr3RhPtAuZn3", "space_group": "P-6", "property": "relaxed structure and formation energy", "method": {"name": "r²SCAN", "program": "dft", "known_error": "On alloys and other crystals with few anions or none in our tests, it missed measured formation enthalpies by 0.05 eV per atom and volumes by 1.5% on average. Its competing phases and elements may have used any of our builds. Put on one zero, their energies agreed within 0.13 meV per atom in nine of ten, but about one magnetic run in fifty ended in another state."}, "notes": ["A learned potential took the relaxation's first steps, and DFT finished it. No distortion of lower symmetry was looked for, except any that an order of spins or orbitals brings, so the crystal may be unstable against one.", "The values with spin–orbit coupling rest on a further run, with no atom moved. All the others leave it out.", "The hull is built from a list of measured and predicted phases of these elements, in the same method. Most of those were relaxed by a learned potential and then loosely by DFT, which in a few left the potential's cell as it was.", "In our tests the cohesive energies of 22 transition metals missed by 0.4 eV per atom on average, and a compound carries its elements' errors in proportion.", "The states at the Fermi level are averaged over about 0.1 eV.", "Our list of phases has no other structure of this formula, so none was compared."], "structure": {"cell": {"a": 7.27, "c": 3.421}, "sites": [["Zr", "3j", 0.0671, 0.3262, 0], ["Rh", "1b", 0, 0, 0.5], ["Pt", "1d", "1/3", "2/3", 0.5], ["Au", "1e", "2/3", "1/3", 0], ["Zn", "3k", 0.3931, 0.3328, 0.5]], "relaxed_in": "r²SCAN", "before_relaxation": {"source": "a calculated one from the Open Quantum Materials Database", "space_group": "P-6", "cell": {"a": 7.313, "c": 3.46}, "sites": [["Zr", "3j", 0.0674, 0.3259, 0], ["Rh", "1b", 0, 0, 0.5], ["Pt", "1d", "1/3", "2/3", 0.5], ["Au", "1e", "2/3", "1/3", 0], ["Zn", "3k", 0.3925, 0.3319, 0.5]]}}, "values": {"formation_energy_eV_per_atom": -0.731, "energy_above_hull_meV_per_atom": 4, "cohesive_energy_eV_per_atom": 4.73, "band_gap_eV": 0.0, "states_at_fermi_level_per_eV_per_atom": 0.49, "unenhanced_sommerfeld_coefficient_mJ_per_K2_per_mol_of_atoms": 1.16, "density_g_per_cm3": 10.23, "volume_Å3_per_atom": 17.4, "magnetic_order": "none", "formation_energy_with_spin_orbit_eV_per_atom": -0.74, "band_gap_with_spin_orbit_eV": 0.0, "states_at_fermi_level_with_spin_orbit_per_eV_per_atom": 0.51, "dimensions_of_bonding": 3, "is_polar": false, "nearest_neighbours_Å": {"Au–Zn": 2.62, "Pt–Zn": 2.67, "Rh–Zn": 2.67, "Zr–Rh": 2.76}, "neighbours": {"Zr": "2 Rh at 2.76 Å, 2 Pt at 2.83 Å, 6 Zn (2 at 2.90, 2 at 3.08 and 2 at 3.14 Å), 1 Au at 2.94 Å and 2 Zr at 3.42 Å", "Rh": "3 Zn at 2.67 Å and 6 Zr at 2.76 Å", "Pt": "3 Zn at 2.67 Å and 6 Zr at 2.83 Å", "Au": "6 Zn at 2.62 Å and 3 Zr at 2.94 Å", "Zn": "2 Au at 2.62 Å, 1 Rh at 2.67 Å, 1 Pt at 2.67 Å and 6 Zr (2 at 2.90, 2 at 3.08 and 2 at 3.14 Å)"}, "shortest_distances_of_other_pairs_Å": {"Rh–Rh": 3.42, "Pt–Pt": 3.42, "Au–Au": 3.42, "Zn–Zn": 3.42}, "lowest_mixture_of_other_formulas": [{"formula": "Zr3Pt2AuZn3", "space_group": "P-62m", "share_of_atoms": 0.5, "formation_energy_eV_per_atom": -0.802, "structure_is_from": "OQMD"}, {"formula": "ZrRhZn", "space_group": "Cmcm", "share_of_atoms": 0.333, "formation_energy_eV_per_atom": -0.735, "structure_is_from": "Alexandria"}, {"formula": "ZrAuZn", "space_group": "P6_3/mmc", "share_of_atoms": 0.167, "formation_energy_eV_per_atom": -0.536, "structure_is_from": "Alexandria"}], "energy_above_that_mixture_meV_per_atom": 4}, "notes_on_the_results": {"notes": ["The formation energy is relative to ω-Zr (lower in r²SCAN than its usual form), fcc Rh, fcc Pt, fcc Au and hcp Zn.", "No lower state came from starting with parallel or opposed spins."]}, "run_times": {"relaxation_and_ground_state": ["The learned potential PET-MAD, first guess at the structure, which DFT may not use (9 atoms): 16 s on 4 vCPUs (AMD EPYC).", "r²SCAN single point, 7 runs (9 atoms): from 11 s (250 k-points, light settings) to 26 s (686 k-points) on 4 vCPUs, summing to 2.1 min.", "r²SCAN single point, 5 runs (spin-polarised, light settings): from 12 s (18 atoms, 5×5×5 k-mesh) to 37 s (18 atoms, 180 k-points) on 16 vCPUs (AMD EPYC), summing to 2.2 min.", "r²SCAN relaxation, 2 runs (9 atoms): 10 s (275 k-points, 5 steps) and 17 s (686 k-points, 4 steps) on 16 vCPUs (AMD EPYC).", "r²SCAN single point with band energies (9 atoms, 432 k-points, bands at 176 k-points): 15 s on 16 vCPUs (AMD EPYC).", "r²SCAN single point with density of states (9 atoms, 144 k-points, 1,152-point k-mesh for the density of states): 24 s on 4 vCPUs (AMD EPYC).", "r²SCAN+SOC single point with density of states (9 atoms, 144 k-points, 1,152-point k-mesh for the density of states): 31 s on 16 vCPUs (AMD EPYC).", "Together these used 66 vCPU-minutes."]}}